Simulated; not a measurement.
{"formula": "LiP", "space_group": "P2_12_12_1", "property": "band gap", "method": {"name": "HSE06, without phonons or spin–orbit coupling, but for the values that name the coupling", "program": "dft", "known_error": "In our tests on 150 semiconductors to which it gave 1 to 4 eV, HSE06 missed the measured gap by 0.3 eV on average, and was up to about 1 eV too narrow in ionic ones."}, "notes": ["HSE06's band edges were sought on its k-mesh, at points where the ground state's bands lie at or near their edges, and where its own levels pointed to a narrower gap. So a place that symmetry doesn't fix is usually taken from those bands, and is only rough.", "Coordinates of k are in the reciprocal axes of the conventional cell."], "structure": {"cell": {"a": 4.915, "b": 5.63, "c": 9.258}, "sites": [["Li", "4a", 0.1307, 0.1036, 0.0658], ["Li", "4a", 0.1569, 0.2178, 0.7539], ["P", "4a", 0.1199, 0.1637, 0.3672], ["P", "4a", 0.1369, 0.5376, 0.9519]], "relaxed_in": "r²SCAN", "starting_structure": "a calculated one from the Alexandria database"}, "values": {"band_gap_eV": 1.68, "gap_type": "indirect", "valence_top_at": "near k = (0, 0.29, 0)", "conduction_bottom_at": "near k = (0.08, 0, 0)", "least_direct_gap_eV": 1.82, "least_direct_gap_at": "near k = (0, 0.28, 0)", "band_gap_with_spin_orbit_eV": 1.67}, "ground_state": {"method": "r²SCAN", "program": "dft", "energy_above_hull_meV_per_atom": 7, "band_gap_eV": 1.26, "magnetic_order": "none"}, "notes_on_the_results": {"notes": ["The gap with spin–orbit coupling is HSE06's, less the 0.01 eV that the coupling takes from the gap in r²SCAN on this structure.", "The remaining notes are on the crystal's structure and ground state.", "The crystal lies 7 meV per atom above another structure of this formula, a measured one (COD 9015447) in space group P2_1/c."]}, "run_times": {"this_property": ["HSE06 single point with band energies (16 atoms, 64 k-points, bands at 3 k-points): 20 s on 16 vCPUs (Intel Xeon).", "r²SCAN+SOC single point with band energies (16 atoms, 36 k-points, with a search for the band edges over many further k-points): 44 s on 16 vCPUs (Intel Xeon).", "Together these used 17 vCPU-minutes.", "Of these, the runs added for a study of the band edges with spin–orbit coupling (methods run: r²SCAN+SOC) used 12 vCPU-minutes.", "A calculation may also rest on runs that weren't added for it."]}}